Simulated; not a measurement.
{"formula": "NiSb2O4", "space_group": "P4_2/mbc", "property": "surface energy and band edges", "of": {"face": "(2 1 0)", "terminations": ["SbO2 (out of Ni2Sb2O4), with SbO2 at 0.58 Å, SbO (out of SbO2) at 1.17 Å, O at 1.57 Å, Ni2Sb2 at 1.80 Å, O at 2.03 Å, O at 2.28 Å, 2 O (out of SbO2) at 2.44 Å, 2 O (out of SbO2) at 3.02 Å, Ni2Sb2O2 (out of Ni2Sb2O4) at 3.72 Å and SbO2 at 4.36 Å beneath it as cut", "2 O (out of Ni2Sb2O4), with Sb (out of SbO2) at 0.57 Å, Sb (out of SbO2) at 1.18 Å, O at 2.25 Å, O (out of SbO2) at 2.40 Å, Ni2SbO2 (out of Ni2Sb2O4) at 3.71 Å and SbO2 at 4.33 Å beneath it as cut"]}, "method": {"name": "r²SCAN+U (U = 2.4 eV on Ni) on a slab, with HSE06 for the band edges that are marked so", "program": "dft", "known_error": "Magnets with a gap are untested, and on ten faces of other crystals ionisation energies were on average 0.8 eV too low in r²SCAN and 0.4 eV off in HSE06, and up to 1.7 and 1.1 too low. No slab in those tests had a U."}, "notes": ["The slab was started in the crystal's magnetic order, and no other was tried at the face.", "The band edges are the crystal's own, and leave out the face's states in the gap, which either side may hold.", "The moments are sizes, for each element's outermost atoms, however deep those lie. Each is within a sphere whose radius is about 0.4 of its atom's shortest bond, so a change in that bond at the face changes the value by that alone.", "The cut isn't flat, but goes round some atoms.", "The cut breaks 7.1 Ni–O (2.11 Å) bonds per nm², for the two new faces together.", "The slab's two sides differ, so its energy and stress are their means, and any pair of numbers is in the order of the terminations.", "With a U, the d or f electrons at a face may have several states, and no other was sought.", "The slab is bare and stoichiometric. A learned potential (PET-OMat) chose its cut and starting positions, from which r²SCAN+U relaxed it, with its middle held. A reconstruction may have been missed.", "The values leave out spin–orbit coupling.", "The remaining notes are on the crystal's structure and ground state.", "In our tests on oxides of divalent Mn or Ni, the gap in r²SCAN with a U was mostly too narrow, by up to 1.8 eV.", "r²SCAN+U can choose the wrong magnetic order, or give one to a crystal that really has none."], "caution": "Some of these results are doubtful; see the notes after them.", "structure": {"cell": {"a": 8.436, "c": 5.948}, "sites": [["Ni", "4d", 0, 0.5, 0.25], ["Sb", "8h", 0.1645, 0.1725, 0], ["O", "8g", 0.1767, 0.6767, 0.25], ["O", "8h", 0.1367, 0.4011, 0]], "relaxed_in": "r²SCAN+U (U = 2.4 eV on Ni)", "starting_structure": "a measured one from the Crystallography Open Database", "slab": {"atoms": 140, "thickness_A": 18.9, "surface_cell": {"a": 5.95, "b": 18.86, "gamma": 90.0}}}, "values": {"mean_surface_energy_J_per_m2": 0.44, "ionisation_energy_eV": [6.76, 6.61], "electron_affinity_eV": [4.31, 4.17], "ionisation_energy_hse06_eV": [7.16, 7.0], "electron_affinity_hse06_eV": [4.15, 3.99], "filled_surface_states_above_valence_top_eV": 0.81, "mean_tensile_surface_stress_averaged_over_directions_N_per_m": 0.2, "outer_atoms_move_out_from_slab_middle_A": [{"Sb": 0.25, "O": -0.03}, {"O": -0.05}], "moment_within_spheres_of_topmost_atoms_μB": [{"Ni": 1.67}, {"Ni": 1.67}], "their_moment_within_spheres_in_the_crystal_μB": [{"Ni": 1.7}, {"Ni": 1.7}]}, "ground_state": {"method": "r²SCAN+U", "program": "dft", "energy_above_hull_meV_per_atom": 0, "magnetic_order": "antiferromagnetic"}, "notes_on_the_results": {"notes": ["The surface energy isn't converged with thickness, or else the two slabs' spins or orbitals are in different states: a thinner slab gives 0.5 J/m².", "The surface stress isn't converged with thickness: a thinner slab gives 0.8 N/m."]}, "run_times": {"this_property": ["The learned potential PET-OMat, first guess at the structure, which DFT may not use (28 atoms): 8 s on 4 vCPUs (Intel Xeon).", "The learned potential PET-OMat, screening and relaxations of candidate slabs, 4 runs: from 1.8 min (at most 96 atoms, 1 face) to 6.8 min (at most 96 atoms, 7 faces) on 16 vCPUs, summing to 18 min.", "r²SCAN+U relaxation in a fixed cell, 3 runs (spin-polarised, cell with vacuum): from 44 s (56 atoms, 6 k-points, 4 steps) to 2.1 min (84 atoms, 3 k-points, 8 steps) on 16 vCPUs, summing to 4.4 min.", "r²SCAN+U single point, 5 runs (spin-polarised): from 42 s (28 atoms, 40 k-points) to 7.2 min (56 atoms, 12 k-points, cell with vacuum) on 4 vCPUs, summing to 14 min.", "r²SCAN+U single point (84 atoms, 8 k-points, spin-polarised, cell with vacuum): 2.7 min on 16 vCPUs (AMD EPYC).", "r²SCAN+U relaxation in a fixed cell, 3 runs (spin-polarised, cell with vacuum): from 73 s (84 atoms, 6 k-points, 5 steps) to 6.2 min (140 atoms, 3 k-points, 8 steps) on 16 vCPUs (AMD EPYC), summing to 9.0 min.", "r²SCAN+U single point, 7 runs (spin-polarised, cell with vacuum): from 28 s (56 atoms, 6 k-points) to 7.4 min (140 atoms, 8 k-points) on 16 vCPUs (AMD EPYC), summing to 21 min.", "r²SCAN+U single point with band energies, 3 runs (spin-polarised, cell with vacuum): from 2.8 min (84 atoms, 8 k-points, bands at 18 k-points) to 14 min (140 atoms, 8 k-points, bands at 13 k-points) on 16 vCPUs (AMD EPYC), summing to 22 min.", "r²SCAN+U single point with band energies (28 atoms, 16 k-points, bands at 1 k-point, spin-polarised): 31 s on 4 vCPUs (AMD EPYC).", "HSE06 single point (28 atoms, 16 k-points, spin-polarised): 1.9 min on 16 vCPUs (AMD EPYC).", "HSE06 single point, 3 runs (spin-polarised, cell with vacuum): from 5.6 min (56 atoms, 6 k-points) to 9.7 min (84 atoms, 3 k-points) on 16 vCPUs (AMD EPYC), summing to 22 min.", "Together these used 28 vCPU-hours.", "These runs were for 3 cuts of its faces together."]}}